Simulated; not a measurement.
{"formula": "ZnP4", "space_group": "P4_12_12", "property": "point defect", "of": {"defect": "Zn vacancy"}, "method": {"name": "r²SCAN supercell at one k-point, searched from several starting structures in PBEsol, corrected for its size, and set against HSE06's band edges", "program": "VASP 6.6.1, with our DFT code for the band edges and the permittivity, and pydefect 0.10.1 for the correction"}, "notes": ["Charges from +2 to −2 were calculated, in a supercell of 80 atoms whose images lie 10.0 Å apart. There, at one mean-value k-point, away from Γ, VASP relaxed eleven defect structures with PBEsol, and then, with r²SCAN, the best at each charge that the defect held. A relaxation stops, often at its first step in the second functional, once it is predicted to gain under 4 meV more in the first or 8 meV in the second, and that gain is counted. One that runs out of steps may have up to 50 meV left. The size correction (after Kumagai and Oba) uses a static permittivity of 18 to 76 by axis.", "Two or more of the vacancy's holes can bond the anions around it in many ways, and the search began from few of those. In our tests on cations' vacancies a wider one lowered some states by over 1 eV, and changed the stable charges of 25 of 38, mostly by adding a positive one low in the gap. So at the charges that hold that many holes the energy may be too high, and a stable charge or a level may be missing or wrong. Whether a charge more positive than −1 is stable isn't known, since that turns on an energy that this method can't give.", "The remaining notes are on the crystal's structure and ground state.", "The gap in r²SCAN is typically 20 to 30% too narrow, by our tests."], "caution": "Some of these results are doubtful; see the notes after them.", "values": {"host_band_gap_eV": 1.55, "stable_charges": [-1, -2], "further_charges_may_be_stable": true, "transition_levels": [{"charges": "-1/-2", "above_valence_band_eV": null, "below_conduction_band_eV": null}], "formation_energy_with_fermi_level_at_valence_band_top_eV": {"-1": null, "-2": 2.1}, "formation_energy_with_fermi_level_in_mid_gap_eV": 0.54, "growth_for_these_energies": {"favours_the_defect": "most", "chemical_potentials_from_elements_at_0_K_eV": {"Zn": -0.99}, "in_equilibrium_with": ["the phases into which the crystal would decompose, in its place", "elemental P", "solid ZnP₂ from the Materials Project"]}}, "structure": {"cell": {"a": 5.021, "c": 14.531}, "sites": [["Zn", "4a", 0.1969, 0.1969, 0], ["P", "8b", 0.0122, 0.8988, 0.1251], ["P", "8b", 0.0748, 0.6813, 0.799]], "relaxed_in": "r²SCAN", "starting_structure": "a calculated one from the Materials Project"}, "ground_state": {"method": "r²SCAN", "program": "our DFT code", "energy_above_hull_meV_per_atom": 49, "magnetic_order": "none"}, "notes_on_the_results": {"notes": ["Aligned by the mean electrostatic potential, HSE06's valence-band top lies 0.26 eV below r²SCAN's, and its conduction-band bottom 0.14 eV above r²SCAN's, whose gap is 1.15 eV with the supercell's settings. Unless it is said below, a deep level stays put while those edges move, so its depth changes by that edge's shift.", "The level (−1/−2) isn't settled: at a charge of −1, its hole might trap itself in so polar a crystal, and no distortion that would trap it was calculated. It isn't known whether the defect can turn positive.", "At a charge of −2, its 6 nearest P (at first 2.53 to 2.78 Å away) move about 0.05 Å inwards.", "These energies put the crystal 49 meV per atom above its competing phases of other formulas, so it is taken as level with them, which narrows the chemical potentials' range or fixes them.", "These further numbers aren't settled. With a calculated band mass of 2 free-electron masses, a hydrogen-like model would bind the hole at a charge of −1 by roughly 0.049 eV.", "These numbers aren't settled, and are only for information. With the Fermi level at the valence-band top, the formation energy came out at 2.03 eV or less at a charge of 0 and 2.05 eV or less at −1. A bound isn't a run's energy, but that of the next charge with a weakly bound carrier added.", "With the Fermi level less than 0.50 eV below the conduction-band bottom its energy is below zero, so it would form until it had pushed the Fermi level back."], "on_the_method": {"known_error": "This sort of defect wasn't checked systematically, but donors' levels deeper than 0.1 eV were 0.4 eV from measured ones on average, and anion vacancies' 0.6 eV; formation energies were 0.5 eV off for Schottky and Frenkel pairs, nearly all in halides, and a like calculation of neutral oxygen vacancies was 0.8 eV off."}}, "run_times": {"this_property": ["Our DFT code, r²SCAN single point (20 atoms, 32 k-points): 12 s on 4 vCPUs (AMD EPYC).", "Our DFT code, HSE06 single point with band energies (20 atoms, 50 k-points, bands at 4 k-points): 4.1 min on 16 vCPUs (AMD EPYC).", "Our DFT code, r²SCAN single point with band energies (20 atoms, 50 k-points, bands at 4 k-points): 13 s on 4 vCPUs (AMD EPYC).", "Our DFT code, r²SCAN DFPT Γ-point phonons, permittivity and Born charges with their ground state (20 atoms, 72 k-points, further k-points of its own for the field's response): 92 s on 16 vCPUs (AMD EPYC).", "Our DFT code, r²SCAN DFPT Γ-point phonons with their ground state (20 atoms, 256 k-points): 2.6 min on 16 vCPUs (AMD EPYC).", "pydefect, finite-size charge corrections, 9 runs: 3 to 5 s each on 4 vCPUs (AMD EPYC), summing to 31 s.", "Its runs, timed or not, include those on the perfect crystal, and any on an element, but not those behind its hull of competing phases."]}}